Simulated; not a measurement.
{"formula": "Ba3CeS7", "space_group": "Imm2", "property": "band gap", "method": {"name": "HSE06, without phonons or spin–orbit coupling, but for the values that name the coupling", "program": "dft", "known_error": "In our three tests on gaps that end in an empty f level, HSE06 without spin–orbit coupling lay 0 to 1.1 eV above the measured optical gap."}, "notes": ["HSE06's band edges were sought on its k-mesh, at points where the ground state's bands lie at or near their edges, and where its own levels pointed to a narrower gap. So a place that symmetry doesn't fix is usually taken from those bands, and is only rough.", "The change that spin–orbit coupling makes to the gap is from HSE06 made self-consistent with it.", "Coordinates of k are in the reciprocal axes of the conventional cell.", "The remaining notes are on the crystal's structure and ground state.", "r²SCAN leaves the 4f electron of trivalent Ce at the Fermi level, which can make an insulator a metal. A partly filled 4f shell has several states in r²SCAN, and a calculation can end in one that is up to 0.1 eV per atom above the lowest."], "caution": "The crystal's structure or ground state is in some doubt; see the notes after the results.", "structure": {"cell": {"a": 5.559, "b": 11.984, "c": 9.113}, "sites": [["Ba", "2a", 0, 0, 0], ["Ba", "4d", 0, 0.2585, 0.2958], ["Ce", "2b", 0, 0.5, 0.9132], ["S", "2a", 0, 0, 0.3568], ["S", "4c", 0.3127, 0, 0.7034], ["S", "4d", 0, 0.271, 0.951], ["S", "4d", 0, 0.4129, 0.6169]], "relaxed_in": "r²SCAN+rVV10", "starting_structure": "a calculated one, made by putting other elements into a structure from the Materials Project or the Crystallography Open Database and relaxing it with the learned potential PET-OMat"}, "values": {"band_gap_eV": 2.07, "gap_type": "indirect", "valence_top_at": "zone-boundary point k = (0, 1, 0)", "conduction_bottom_at": "near k = (0.2, 0.5, 0.5)", "least_direct_gap_eV": 2.12, "least_direct_gap_at": "zone-boundary point k = (0, 1, 0)", "band_gap_with_spin_orbit_eV": 1.92, "least_direct_gap_with_spin_orbit_eV": 2.03}, "ground_state": {"method": "r²SCAN+rVV10", "program": "dft", "energy_above_hull_meV_per_atom": 6, "band_gap_eV": 1.19, "magnetic_order": "none"}, "notes_on_the_results": {"notes": ["The remaining notes are on the crystal's structure and ground state.", "Its Ce comes out tetravalent, with no moment, which is doubtful in a compound without N, O, F or Cl: in our tests Ce was trivalent in all 30 such compounds that had a gap and a measured structure, though most of their formulas ask for that. So the real crystal, if it exists, may have moments on Ce, and then a narrower gap or none, whatever the method's usual error."]}, "run_times": {"this_property": ["HSE06 single point with band energies, 2 runs (11 atoms): 63 s (16 k-points, bands at 7 k-points) and 1.7 min (45 k-points, bands at 10 k-points) on 16 vCPUs (AMD EPYC).", "r²SCAN+SOC single point with band energies (11 atoms, 24 k-points, with a search for the band edges over many further k-points): 10 s on 16 vCPUs (AMD EPYC).", "HSE06+SOC single point with band energies (11 atoms, 16 k-points, bands at 2 k-points): 4.3 min on 16 vCPUs (Intel Xeon).", "r²SCAN single point, 2 runs (11 atoms): 8 s (32 k-points) and 17 s (144 k-points) on 4 vCPUs (AMD EPYC).", "r²SCAN single point with band energies, 2 runs (11 atoms, 32 k-points): 15 s (bands at 27 k-points) and 20 s (bands at 56 k-points) on 4 vCPUs (AMD EPYC).", "Together these used 2.0 vCPU-hours."]}}